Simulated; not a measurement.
{"formula": "KErO2", "space_group": "R-3m", "property": "point defect", "of": {"defect": "interstitial K"}, "method": {"name": "HSE06 supercell at one k-point, with the atoms held where r²SCAN left them after a search in PBEsol, and corrected for its size", "program": "VASP 6.6.1, with our DFT code for the band gap and the permittivities, and pydefect 0.10.1 for the correction"}, "notes": ["Charges from +1 to −1 were calculated, in a supercell of 64 atoms whose images lie 10.0 Å apart. There, at one mean-value k-point, away from Γ, VASP relaxed six defect structures with PBEsol, and then, with r²SCAN, the best at each charge that the defect held. A relaxation stops, often at its first step in the second functional, once it is predicted to gain under 4 meV more in the first or 8 meV in the second, and that gain is counted. One that runs out of steps may have up to 50 meV left. The size correction (after Kumagai and Oba) uses a static permittivity of 8.4 to 15.4 by axis.", "Only its likeliest places were calculated, so a lower one may have been missed. Only the nearest neighbours are listed, so longer bonds may be left out.", "The remaining notes are on the crystal's structure and ground state.", "Er is calculated as trivalent, with its 4f electrons held in the core, so their moment and levels are left out. Its PAW file is pslibrary's, regenerated with an added f projector that was set by agreement with VASP.", "The gap in r²SCAN is usually too narrow, but the 4f levels that are left out, above all Pr's and Tb's, can really lie inside a wide gap, and make the real one narrower still."], "caution": "Some of these results are doubtful; see the notes after them.", "values": {"host_band_gap_eV": 5.64, "stable_charges": [1, 0], "further_charges_may_be_stable": true, "transition_levels": [{"charges": "+1/0", "above_valence_band_eV": null, "below_conduction_band_eV": null}]}, "structure": {"cell": {"a": 3.409, "c": 18.545}, "sites": [["K", "3a", 0, 0, 0], ["Er", "3b", 0, 0, 0.5], ["O", "6c", 0, 0, 0.2282]], "relaxed_in": "r²SCAN", "starting_structure": "a calculated one from the Materials Project"}, "ground_state": {"method": "r²SCAN", "program": "our DFT code", "energy_above_hull_meV_per_atom": 0, "magnetic_order_without_4f_moments": "none"}, "notes_on_the_results": {"notes": ["VASP then ran HSE06 on two of the defect's structures and on the perfect cell, with the atoms held. Those are the states that were stable in r²SCAN or might become so, and the hybrid hasn't tested any other charge. The valence-band top is the perfect cell's highest level, moved by r²SCAN's step from its k-point to the true top, and the gap of 5.6 eV is HSE06's by our DFT code. The 4f electrons of Er are held in the core, so any band edge, level or trapping that they would bring is left out.", "As the Fermi level rises through the gap, the defect's charge goes from +1 to 0. (+1/0) isn't settled: at a charge of 0, the study in r²SCAN, with self-interaction taken out, traps its electron, and the hybrid binds it less than that study does, and by under 0.6 eV if at all, on a structure from that study. It isn't known whether the defect can turn negative.", "Counting from the valence-band top, the study from r²SCAN's energies, in the same gap, has (+1/0) at 5.19 eV. That study's energy at a charge of 0 isn't plain r²SCAN's, whose self-interaction tends to spread a carrier. The trapped electron's energy is taken from its orbital, as calculated in the same structure without that carrier. Not all of that study's levels are settled.", "At a charge of +1, it has 4 O at 2.42 to 2.52 Å, 3 K at 2.66 Å and 1 Er at 2.87 Å.", "With self-interaction taken out, the study in r²SCAN traps an electron 0.45 eV from the conduction-band bottom, at a charge of 0. Methods can differ by half an eV or more on such a carrier, even on one structure.", "These further numbers aren't settled. A state at a charge of 0 isn't counted, since a carrier is bound less than in r²SCAN with its self-interaction taken out. If it is counted, then by HSE06's own states, at +1 and 0, (+1/0) lies 0.04 eV below the conduction-band bottom.", "No starting structure put a second electron into the first one's distortion, so a state with two may lie lower than any here, which would deepen its level or add one.", "HSE06 often makes so wide a gap too narrow, by a few tenths of an eV or, in the widest, by over 2 eV, so levels may lie further from one edge or both than is given, and one just inside the true gap may be missed.", "The remaining notes are on the crystal's structure and ground state.", "Learned potentials relaxed some other structures of this formula and put them higher, and DFT didn't calculate them, so one may still be lower."], "on_the_method": {"known_error": "This sort of defect wasn't checked systematically, but donors' levels deeper than 0.1 eV were 0.3 eV from measured ones on average, and anion vacancies' 0.5 eV."}}, "run_times": {"this_property": ["Our DFT code, r²SCAN single point (4 atoms, 196 k-points): 5 s on 4 vCPUs (AMD EPYC).", "Our DFT code, HSE06 single point with band energies (4 atoms, 100 k-points, bands at 1 k-point): 14 s on 16 vCPUs (AMD EPYC).", "Our DFT code, r²SCAN single point with band energies (4 atoms, 432 k-points, bands at 4 k-points): 6 s on 4 vCPUs (AMD EPYC).", "Our DFT code, r²SCAN DFPT Γ-point phonons, permittivity and Born charges with their ground state (4 atoms, 196 k-points, 256-point k-mesh for the field's response in a reduced basis, 480-point k-mesh for the sum of the electric susceptibility): 1.8 min on 4 vCPUs (AMD EPYC).", "pydefect, finite-size charge corrections, 13 runs: 1 to 3 s each on 4 vCPUs (AMD EPYC), summing to 27 s.", "Its runs, timed or not, include those on the perfect crystal, and the semilocal search for the defect's structures."]}}